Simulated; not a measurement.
{"formula": "KN3", "space_group": "I4/mcm", "property": "phonon spectrum", "method": {"name": "harmonic phonons by finite displacements in r²SCAN", "program": "The DFT code for the forces and phonopy 4.13 for the interpolation, with our own scripts for the force constants and sums", "known_error": "In our tests of r²SCAN on insulators without moments, the highest optical frequency at Γ, without any longitudinal shift, was typically 1.3% from the measured one (91 crystals) and the entropy at 298 K 1.2% (62), with nine in ten within about 6 and 4%, but one soft polar mode was 30% too low."}, "notes": ["The force constants are from frozen waves at 13 distinct wavevectors, on a superlattice that is at least 22 Å across.", "The LO–TO splitting is from Born charges and ε∞ found by perturbation theory with r²SCAN.", "The optical frequencies at Γ are without the shift of the longitudinal modes.", "The sums over the modes are given whether or not the crystal survives to each temperature, and leave out anharmonicity and thermal expansion.", "An instability between the calculated wavevectors could be missed, as could a weak one to a uniform strain.", "The Debye temperature is that of a Debye spectrum with the same mean frequency, and can lie far from the usual one, which rests on the sound waves.", "The dispersion's lines are in the reciprocal axes of the conventional cell, and run from Γ up to the wave that doubles the primitive cell. A point with * is interpolated, which is least sure for the lowest branches, and can make a real mode imaginary. At ζ = 0 the longitudinal modes have their shift for that direction.", "Wavevectors q are in the reciprocal axes of the conventional cell.", "The remaining notes are on the crystal's structure and ground state.", "r²SCAN makes azides too stable beside N₂. So an azide can seem stable though the real one would release energy by giving off N₂.", "The gap in r²SCAN is typically 20 to 30% too narrow, by our tests."], "structure": {"cell": {"a": 6.101, "c": 7.018}, "sites": [["K", "4a", 0, 0, 0.25], ["N", "4d", 0, 0.5, 0], ["N", "8h", 0.1363, 0.6363, 0]], "relaxed_in": "r²SCAN", "starting_structure": "a measured one from the Crystallography Open Database"}, "values": {"has_imaginary_modes": false, "highest_frequency_cm-1": 2168, "optical_frequencies_at_gamma_cm-1": [103, 107, 107, 139, 139, 142, 147, 155, 155, 168, 171, 171, 215, 661, 668, 669, 669, 1367, 1369, 2109, 2109], "highest_longitudinal_frequency_at_gamma_cm-1": 2168, "frequencies_at_zone_boundary_cm-1": {"q = (1/2, 1/2, 0)": [73, 79, 85, 96, 104, 110, 115, 130, 144, 148, 163, 168, 169, 178, 189, 199, 661, 667, 668, 669, 1368, 1369, 2111, 2162], "q = (1/2, 0, 1/2)": [83, 83, 88, 88, 122, 122, 126, 126, 139, 139, 157, 157, 165, 165, 205, 205, 665, 665, 669, 669, 1368, 1368, 2131, 2131], "q = (0, 0, 1)": [92, 92, 100, 102, 102, 110, 113, 113, 135, 135, 146, 160, 172, 172, 177, 249, 662, 667, 669, 669, 1368, 1369, 2126, 2126]}, "dispersion_cm-1": {"(ζ, 0, 0)": {"ζ = 0": [0, 0, 0, 103, 107, 107, 139, 142, 147, 155, 155, 159, 168, 171, 208, 215, 661, 668, 669, 670, 1367, 1369, 2109, 2168], "ζ = 1/4*": [32, 38, 65, 92, 105, 119, 135, 136, 147, 151, 156, 156, 164, 169, 209, 210, 661, 667, 669, 670, 1367, 1370, 2113, 2164], "ζ = 1/2": [61, 76, 87, 99, 115, 125, 127, 129, 138, 151, 152, 153, 158, 167, 195, 220, 661, 667, 669, 669, 1368, 1369, 2118, 2153], "ζ = 3/4*": [84, 89, 97, 100, 113, 117, 117, 121, 131, 142, 154, 163, 163, 168, 180, 238, 662, 667, 669, 669, 1367, 1369, 2123, 2136], "ζ = 1": [92, 92, 100, 102, 102, 110, 113, 113, 135, 135, 146, 160, 172, 172, 177, 249, 662, 667, 669, 669, 1368, 1369, 2126, 2126]}, "(ζ, ζ, 0)": {"ζ = 0": [0, 0, 0, 103, 107, 107, 139, 142, 147, 155, 155, 159, 168, 171, 208, 215, 661, 668, 669, 670, 1367, 1369, 2109, 2168], "ζ = 1/8*": [22, 23, 50, 95, 107, 115, 134, 138, 145, 153, 156, 156, 163, 180, 206, 212, 661, 668, 668, 670, 1367, 1370, 2110, 2167], "ζ = 1/4": [44, 52, 86, 94, 104, 119, 127, 136, 138, 142, 154, 160, 166, 190, 200, 205, 661, 667, 668, 670, 1368, 1369, 2110, 2166], "ζ = 3/8*": [62, 75, 81, 98, 112, 118, 119, 132, 139, 140, 150, 166, 173, 188, 195, 197, 661, 667, 668, 669, 1368, 1369, 2110, 2164], "ζ = 1/2": [73, 79, 85, 96, 104, 110, 115, 130, 144, 148, 163, 168, 169, 178, 189, 199, 661, 667, 668, 669, 1368, 1369, 2111, 2162]}, "(0, 0, ζ)": {"ζ = 0": [0, 0, 0, 103, 107, 107, 139, 139, 147, 155, 155, 168, 171, 171, 209, 215, 664, 668, 669, 669, 1367, 1369, 2109, 2109], "ζ = 1/4*": [29, 29, 47, 104, 108, 108, 139, 139, 143, 150, 150, 167, 172, 172, 207, 218, 665, 667, 668, 668, 1367, 1369, 2111, 2111], "ζ = 1/2": [53, 53, 91, 107, 108, 108, 129, 132, 132, 141, 141, 164, 172, 172, 200, 230, 665, 666, 669, 669, 1368, 1370, 2118, 2118], "ζ = 3/4*": [77, 77, 105, 105, 109, 110, 120, 120, 128, 136, 136, 161, 172, 172, 188, 244, 663, 667, 669, 669, 1368, 1370, 2124, 2124], "ζ = 1": [92, 92, 100, 102, 102, 110, 113, 113, 135, 135, 146, 160, 172, 172, 177, 249, 662, 667, 669, 669, 1368, 1369, 2126, 2126]}}, "density_of_states": {"bin_width_cm-1": 200, "percent_of_modes": [62, 5, 0, 17, 0, 0, 8, 0, 0, 0, 8]}, "mean_frequency_cm-1": 492, "mean_frequency_by_element_cm-1": {"K": 119, "N": 617}, "debye_temperature_of_the_mean_frequency_K": 945, "widest_gap_cm-1": 739, "branch_groups": [{"branches": 16, "range_cm-1": [0, 249], "kinetic_energy_percent": {"N": 63, "K": 37}}, {"branches": 4, "range_cm-1": [661, 670], "kinetic_energy_percent": {"N": 100}}, {"branches": 2, "range_cm-1": [1367, 1370], "kinetic_energy_percent": {"N": 100}}, {"branches": 2, "range_cm-1": [2109, 2168], "kinetic_energy_percent": {"N": 100}}], "zero_point_energy_meV_per_atom": 91.6, "vibrational_free_energy_meV_per_atom": {"50 K": 91, "100 K": 88, "200 K": 73, "298 K": 50, "600 K": -54, "1000 K": -243}, "vibrational_entropy_J_per_K_mol_atoms": {"50 K": 2.7, "100 K": 9.1, "200 K": 19.0, "298 K": 25.8, "600 K": 39.5, "1000 K": 50.8}, "isochoric_heat_capacity_J_per_K_mol_atoms": {"50 K": 6.0, "100 K": 12.2, "200 K": 16.1, "298 K": 18.0, "600 K": 21.1, "1000 K": 22.9}, "isochoric_specific_heat_at_298_K_J_per_g_K": 0.888, "mean_on_site_force_constant_N_per_m": {"K": 36, "N": 680}, "rms_displacement_along_one_axis_at_298_K_Å": {"K": 0.142, "N": 0.15}, "rms_displacement_along_one_axis_at_0_K_Å": {"K": 0.064, "N": 0.076}, "rms_displacement_by_axis_at_298_K_Å": {"K": {"c": 0.138, "perpendicular to c": 0.145}, "N": {"c": 0.176, "perpendicular to c": 0.134}}}, "measured": ["The measured standard entropy is 26 J/(K·mol of atoms), at 298 K (quoted on the web site sciencemadness.org).", "A measured entropy includes any share of the spins and of the conduction electrons, and what expansion adds, which a value at a fixed volume leaves out.", "Measured: highest zone-centre phonon 2030 cm⁻¹ (powder, IR spectroscopy).", "Measured: standard entropy 100 J/(mol K) (298 K).", "Measured: standard entropy 85.98 J/(mol K) (tetragonal F5_2 type, 298 K).", "Measured: standard entropy 86 J/(mol K) (tetragonal)."], "ground_state": {"method": "r²SCAN", "program": "dft", "energy_above_hull_meV_per_atom": 0, "magnetic_order": "none"}, "notes_on_the_results": {"notes": ["The zone's boundary is listed only where a wave doubles the cell. The softest mode there has 71% of its kinetic energy on K and 29% on N, and moves the atoms mostly along c."]}, "run_times": {"this_property": ["r²SCAN single point, 69 runs: from 6 s (8 atoms, 4×4×4 k-mesh) to 31 s (32 atoms, 16 k-points) on 4 vCPUs (AMD EPYC), summing to 25 min.", "r²SCAN DFPT permittivity and Born charges with their ground state (8 atoms, 4×4×4 k-mesh, further k-points of its own for the field's response): 7 s on 4 vCPUs (Intel Xeon 6975P-C).", "phonopy, phonon spectrum and thermal properties from given force constants (8 atoms): 3 s on 4 vCPUs (AMD EPYC).", "phonopy, phonon density of states from given force constants (8 atoms): 2 s on 4 vCPUs (AMD EPYC).", "phonopy, phonon dispersion from given force constants (8 atoms): 2 s on 4 vCPUs (AMD EPYC).", "Together these used 1.7 vCPU-hours."]}}